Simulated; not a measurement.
{"formula": "Ti4SiAsN2", "space_group": "P-6m2", "property": "Bader charges", "method": {"name": "r²SCAN, with Bader's analysis of the density", "program": "our DFT code", "known_error": "In our tests on over 100 crystals, our DFT code's and VASP's mean charges of an element differed by 0.01 e in the median, and by about 0.3 e at most, in perchlorates, where our DFT code's match a calculation with all the electrons."}, "notes": ["A Bader charge is not an oxidation state: in a salt it's usually smaller, and in an alloy it also counts how the atoms share the space.", "Our own script averages the atoms' charges, and gives any maximum of the density on a bond between two like atoms of a non-metal or metalloid to those atoms.", "Electrons between the atoms, as in an electride, count as an atom's unless the density has a maximum there."], "structure": {"cell": {"a": 3.092, "c": 12.167}, "sites": [["Ti", "2g", 0, 0, 0.3468], ["Ti", "2h", "1/3", "2/3", 0.162], ["Si", "1a", 0, 0, 0], ["As", "1d", "1/3", "2/3", 0.5], ["N", "2i", "2/3", "1/3", 0.2547]], "relaxed_in": "r²SCAN", "starting_structure": "a calculated one from the Open Quantum Materials Database"}, "values": {"mean_charges_e": {"Ti": 1.53, "Si": -1.15, "As": -1.21, "N": -1.89}, "mean_basin_volumes_Å3": {"Ti": 9.1, "Si": 20.9, "As": 20.0, "N": 11.7}}, "ground_state": {"method": "r²SCAN", "program": "our DFT code", "energy_above_hull_meV_per_atom": 95, "magnetic_order": "none"}, "run_times": {"this_property": ["Our DFT code, r²SCAN single point with Bader charges (8 atoms, 1,024 k-points): 20 s on 4 vCPUs (AMD EPYC)."]}}